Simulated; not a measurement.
{"property": "capture of carriers at a defect's level", "host": "α-Al₂O₃", "formula": "Al2O3", "space_group": "R-3c", "defect": "F on a site of O next to F on a site of O", "symbol": "F_O–F_O", "level": "(0/-1)", "method": "Every value is calculated by DFT, and not measured, in our plane-wave PAW DFT code. Each is under its method's name: the screened hybrid HSE06; DD-r²SCAN, which is r²SCAN with a share of 1/ε∞ = 0.322 of unscreened exact exchange; the middle-range hybrid HISS; or plain r²SCAN, whose gap is too narrow. The cell has 190 sites, on r²SCAN's lattice, with one mean-value k-point and smooth cutoffs centred on 510 eV (HSE06 and HISS) and 570 eV (DD-r²SCAN and r²SCAN). Each charge's start came from a search of many sites, shapes and spins in r²SCAN and HSE06, on an earlier build. HSE06 relaxed those starts. To find two states that a downhill path joins, one charge's structure is then given the other charge and relaxed. Each method relaxed both states at those spins, and followed each along the line through the minima, with closed shells kept unpolarised. Lower electronic states were searched for at both minima's structures, and not at the other points. The points take a looser SCF tolerance than the default, which moved a test's energy by under 0.2 meV. Where the carrier leaves its orbital on the defect, the difference of the two curves is extended as a straight line. Levels have Kumagai and Oba's correction (Phys. Rev. B 89, 195205), and count from that method's own band edges. The ions beyond the cell are added, as a second vibration that a point charge displaces, to the relaxation energies, Huang–Rhys factors, light, barriers and cross-sections. Cross-sections follow Alkauskas, Yan and Van de Walle (Phys. Rev. B 90, 075202), on each method's anharmonic curves. All take HSE06's electron–phonon coupling with the bands within 26 meV of the edge, uncorrected for the cell's charge, and a point charge's Sommerfeld factor at HSE06's harmonic mean mass. That analysis is by our own code. There is no spin–orbit coupling, dispersion term, vibrational entropy or narrowing of the gap by vibrations.", "lab_check": {"result": "This kind missed most of the marks that were set before it was compared with measurements. Only its levels passed. The figures are HSE06's, mostly for Si, Ge and GaN, and no gate oxide or silicon nitride was checked.", "levels": "Passed in HSE06 and DD-r²SCAN, and missed in the other two. 55 of 57 were found, and missed by 0.13 eV on average (10% of the gap), and by up to 0.67. DD-r²SCAN's missed by 0.13, HISS's by 0.18 and r²SCAN's by 0.28. Differences within a host missed by 0.14 eV, which is 90% of their mean size, though those over 0.2 eV had the right sign in 93% of pairs. The only three in oxides (Ga₂O₃ and ZnO) were all about 0.4 eV too shallow (34 to 71% of their depth). HSE06's gaps of GaN and AlN are 8% too narrow, and the other hybrids' 5 to 16% too wide. Oxides' gaps may be further off.", "relaxation_energies": "Missed. 20 were too large by 0.17 eV on average (53% of the measured mean), as an offset and not a factor, and the other hybrids' were larger still. In GaN about 0.07 eV of that comes from how the measured ones are defined. Changes within a host were good to 28%, and those over 0.1 eV had the right sign in 96% of pairs. Ten phonon energies were 37% too low, largely as they leave out the ions beyond the cell.", "light": "Missed. All 16 energies were too low, by 0.45 eV on average (17%; DD-r²SCAN's missed by 12% and HISS's by 11%) and by up to 1.3 in ZnO, though changes over 0.2 eV within a host all had the right sign. Ten widths in GaN were within 11% on average, but their order was unreliable.", "cross_sections": "Missed badly. 30 of 44 got a value. The 16 that release under three times their relaxation energy were off by a median factor of 10, and by up to 10⁵. The other 14 were off by a median factor of about 6,000, and by up to 10¹⁰ or more, nearly all too low, as were all 7 at attractive centres.", "barriers": "Missed. The cross-sections' own had a value for only 11, which missed by 0.02 eV on average, or as much as their size. Of the 16 classical barriers on the curves, 8 were under 0.1 eV, and the rest were 0.12 to 2.3 eV. So a high barrier or a small cross-section here doesn't show that the real capture is slow."}, "known_error": "A random sample, of 69 levels of 25 defects, was repeated in HSE06 in a cell about twice as large, at one k-point. In gaps over 2 eV the levels moved by 0.3% of the gap on average, the relaxation energies by 1.5% of their mean and the barriers by 5% of theirs. In narrower gaps those were 1.3%, 7% and 27%, the last mostly in a few cases. Cross-sections typically moved under twofold, but at worst by over 10⁵ (in Ge). By the later, fuller set of those repeats, about one in nine distances between the minima, and one in seven Huang–Rhys factors, moved by 10% or more. Searching 26 crossings in all coordinates changed their barriers by about 20% of their mean, and lowered 5 by over 0.1 eV. In a small cell, VASP's HSE06 repeated 172 sums of the two relaxation energies to 0.3% of their mean in the wider gaps, and to 0.5% in the narrower. In one more it ended in another electronic state, and was 55% higher. A barrier that rests on an extended curve is rough. Searching 61 defects again, with three times the random moves, found a lower state at 7 of their 183 stable charges (4%).", "definitions": "Q is the mass-weighted distance along the straight line from the higher charge's minimum (x = 0) to the lower's (x = 1). A charge's relaxation energy is its energy at the other's structure above its own minimum. Its phonon energy is from the cell's curvature along Q about that minimum, and its Huang–Rhys factor counts the phonons in its relaxation. A barrier on the curves is the least classical energy at which the two states meet, with the carrier at its band's edge. Tunnelling or a crossing off the line can make a real activation energy far lower, and a repulsive centre's field adds to it. Marcus's is (released − λ)²/4λ, for the mean relaxation energy λ, where the two are within twofold. A capture is inverted if it releases more than the final charge's relaxation energy. Light's energies are vertical ones, between the level and that band's edge. They're given where they lie in the gap and both charges keep the carrier on the defect, and don't show that it glows. A width is at half height, for a Gaussian. It takes one vibration along the line for all those in the cell, and so is narrower than they would give wherever soft and stiff ones both take part. A cross-section is for direct capture by many phonons alone, into one final structure, and is the coefficient over √(3kT/m), with the density-of-states mass. It leaves out capture through excited or hydrogen-like states, other vibrations, Auger capture and light, so a real one can be far larger. The carrier is taken to be in its band, though many oxides trap holes by themselves. A host's atom between the sites, with an empty site beside it, has sometimes just swung aside by about 1 Å, with its bonds whole. A small v is a vacancy.", "notes_with_values_in_HSE06_unless_they_name_another_method": ["Some of these results are doubtful; see the notes after them."], "band_gap_eV": {"HSE06": 8.11, "DD-r²SCAN": 10.15, "HISS": 9.45, "r²SCAN": 7.15}, "level_above_valence_band_eV": {"HSE06": 7.62, "DD-r²SCAN": 8.75, "HISS": 8.36, "r²SCAN": 6.8}, "distance_between_the_minima_u½Å": {"HSE06": 3.36, "DD-r²SCAN": 3.73, "HISS": 3.59, "r²SCAN": 3.18}, "longest_move_of_an_atom_Å": {"HSE06": 0.42, "DD-r²SCAN": 0.5, "HISS": 0.46, "r²SCAN": 0.38}, "part_of_each_relaxation_energy_from_ions_beyond_the_cell_eV": 0.39, "states": [{"charge": 0, "net_spin_μB": 0, "structure_in_HSE06": "One F lies between the sites, with 3 Al at 1.87 to 2.40 Å, 1 F at 2.15 Å and 2 O at 2.26 to 2.31 Å. One F lies 0.45 Å from a 4-fold site of O, with 3 Al at 1.89 to 1.99 Å, 1 F at 2.15 Å and 2 O at 2.44 Å. A 4-fold site of O is empty, 1.29 Å from the F and 3.17 Å from the F. Those two atoms are 2.15 Å apart. Of the host's other atoms, these have drawn together: Al–Al from 3.50 to 2.85 Å. Of the host's other atoms, these have drawn apart: Al–O from 1.97 to 2.58 Å.", "relaxation_energy_eV": {"HSE06": 1.8, "DD-r²SCAN": 1.92, "HISS": 1.91, "r²SCAN": 1.77}, "phonon_energy_meV": {"HSE06": 36, "DD-r²SCAN": 36, "HISS": 36, "r²SCAN": 36}, "Huang_Rhys_factor": {"HSE06": 43.0, "DD-r²SCAN": 46.0, "HISS": 46.0, "r²SCAN": 41.0}}, {"charge": -1, "net_spin_μB": 1, "structure_in_HSE06": "One F lies between the sites, with 4 Al at 1.89 to 2.45 Å, 1 F at 2.06 Å and 2 O at 2.24 to 2.37 Å. One F lies 0.71 Å from a 4-fold site of O, with 3 Al at 1.83 to 2.11 Å, 1 F at 2.06 Å and 1 O at 2.29 Å. A 4-fold site of O is empty, 1.61 Å from the F and 3.42 Å from the F. Those two atoms are 2.06 Å apart. Of the host's other atoms, these have drawn together: Al–Al from 3.50 to 2.67 Å and Al–Al from 3.22 to 2.62 Å. Of the host's other atoms, these have drawn apart: Al–O from 1.97 to 2.90 Å.", "relaxation_is_a_rough_one_from_an_extended_curve_in": "HSE06, DD-r²SCAN, HISS and r²SCAN", "relaxation_energy_eV": {"HSE06": 1.75, "DD-r²SCAN": 1.96, "HISS": 2.0, "r²SCAN": 1.82}, "phonon_energy_meV": {"HSE06": 38, "DD-r²SCAN": 38, "HISS": 39, "r²SCAN": 39}, "Huang_Rhys_factor": {"HSE06": 39.0, "DD-r²SCAN": 45.0, "HISS": 45.0, "r²SCAN": 40.0}}], "electron_capture": {"reaction": "F_O–F_O(0) + e⁻ → F_O–F_O(-1)", "centre": "neutral", "energy_released_eV": {"HSE06": 0.49, "DD-r²SCAN": 1.4, "HISS": 1.08, "r²SCAN": 0.35}, "barrier_rests_on_an_extended_curve_in": "DD-r²SCAN and r²SCAN", "barrier_on_the_curves_eV": {"DD-r²SCAN": 0.05}, "Marcus's_barrier_eV": {"HSE06": 0.23, "DD-r²SCAN": 0.04, "HISS": 0.1, "r²SCAN": 0.29}, "absorbed_light_that_frees_the_carrier_eV": {"HSE06": 2.29, "DD-r²SCAN": 3.31, "HISS": 2.99, "r²SCAN": 2.12}, "direct_multiphonon_cross_section_at_300_K_cm²": {"HSE06": 8.5e-20, "DD-r²SCAN": 3.5e-16, "HISS": 2.3e-17, "r²SCAN": 1.5e-20}, "its_range_among_the_hybrids_in_decades": 3.6, "in_HSE06": {"coupling_eV_per_u½Å": 0.011, "coupling_taken_at": "F_O–F_O(-1)", "Sommerfeld_factor_at_300_K": 1.0, "coefficient_at_300_K_cm³_per_s": 1.6e-12, "cross_section_cm²": {"150 K": 9.1e-22, "450 K": 7.6e-19}, "its_activation_energy_near_300_K_eV": 0.16}}, "hole_capture": {"reaction": "F_O–F_O(-1) + h⁺ → F_O–F_O(0)", "centre": "attractive", "energy_released_eV": {"HSE06": 7.62, "DD-r²SCAN": 8.75, "HISS": 8.36, "r²SCAN": 6.8}, "barrier_on_the_curves_eV": {"HSE06": "over 2.5", "DD-r²SCAN": "over 2.5", "HISS": "over 2.5", "r²SCAN": "over 2.5"}, "Marcus's_barrier_eV": {"HSE06": "over 2.5", "DD-r²SCAN": "over 2.5", "HISS": "over 2.5", "r²SCAN": "over 2.5"}, "emitted_light_eV": {"HSE06": 5.82, "DD-r²SCAN": 6.83, "HISS": 6.45, "r²SCAN": 5.03}, "its_width_at_0_K_eV": {"HSE06": 0.67, "DD-r²SCAN": 0.66, "HISS": 0.67, "r²SCAN": 0.68}, "doubts_on_the_cross_section": "In HSE06 the capture releases over three times its relaxation energy, where one vibration gives far too little, and other routes usually take over. An attractive centre often captures much faster through its hydrogen-like states.", "direct_multiphonon_cross_section_at_300_K_cm²": {"HSE06": "under 1e-24", "DD-r²SCAN": "under 1e-24", "HISS": "under 1e-24", "r²SCAN": "under 1e-24"}, "in_HSE06": {"coupling_eV_per_u½Å": 0.014, "coupling_taken_at": "F_O–F_O(-1)", "Sommerfeld_factor_at_300_K": 15.0}}, "agreement_between_methods": {"the_level_lies": {"in the gap's upper half": "HSE06, DD-r²SCAN, HISS and r²SCAN"}, "the_lower_barrier_on_the_curves_is": {"the electron's": "HSE06, DD-r²SCAN, HISS and r²SCAN"}, "the_electron's_capture_is": {"not inverted": "HSE06, DD-r²SCAN, HISS and r²SCAN"}, "the_hole's_capture_is": {"inverted": "HSE06, DD-r²SCAN, HISS and r²SCAN"}, "range_of_λ_among_the_hybrids_as_percent_of_its_mean": 10}, "atoms_in_HSE06": {"orbital_that_takes_the_carrier": "By Löwdin's projections at x = 0.5 and one k-point, which can make like atoms differ, it has 22% on Al1 (mostly p), 20% on Al7 (mostly p), 18% on Al2 (mostly p) and 5% on O6 (mostly p), and 2% on the half of the atoms that is furthest from the defect.", "bonds_and_near_distances_that_change_most_Å_from_0_to_-1": ["Al5–F1 2.396 → 1.926", "Al2–F1 1.866 → 2.281", "Al1–O4 2.078 → 2.447", "Al1–Al2 2.91 → 2.62", "Al5–F2 1.962 → 2.114", "Al7–O3 1.914 → 2.038", "O4–Al8 1.927 → 1.816"], "columns": "atom | place at x = 0, in Å from the defect's middle | move to x = 1, in Å | moments at x = 0 and 1, in μB", "nearest_atoms": ["F1 | -0.13 0.42 -0.28 | 0.08 -0.04 0.41 | 0.00 0.05", "F2 | 1.05 -0.25 1.38 | 0.22 -0.12 0.14 | 0.00 0.00", "Al1 | -0.29 -1.38 -0.74 | 0.00 0.22 -0.18 | 0.00 0.22", "Al2 | 0.05 1.25 -1.94 | -0.01 -0.04 -0.05 | 0.00 0.16", "Al3 | 2.48 -0.17 0.15 | 0.00 -0.03 0.01 | 0.00 0.00", "Al4 | -2.30 -0.23 -2.40 | -0.01 0.07 0.04 | 0.00 0.04", "Al5 | -0.05 1.27 1.96 | -0.03 -0.05 -0.10 | 0.00 0.00", "Al6 | 0.01 -1.63 2.37 | -0.01 -0.04 0.00 | 0.00 0.00", "Al7 | -2.45 -0.17 0.23 | 0.04 -0.07 0.04 | 0.00 0.17", "O1 | 1.81 1.15 -1.19 | -0.04 -0.02 0.01 | 0.00 0.02", "O2 | -1.72 1.34 1.13 | -0.08 0.02 0.01 | 0.00 0.01", "O3 | -3.08 1.08 -1.07 | -0.03 0.01 -0.03 | 0.00 0.02", "O4 | -1.40 -1.49 1.01 | -0.07 -0.05 0.17 | 0.00 0.05", "O5 | -3.19 -1.49 -1.10 | -0.05 -0.01 -0.02 | 0.00 0.06", "O6 | 0.74 -0.05 -3.27 | 0.10 0.01 -0.17 | 0.00 0.06", "Al8 | -2.37 -2.90 1.88 | -0.02 -0.02 0.04 | 0.00 0.00"]}, "curves_in_HSE06": {"columns": "x | Q in u½Å | the cell's energy in eV above its own minimum, of F_O–F_O(0) | of F_O–F_O(-1). Brackets mark a point that the curve leaves out, as one charge's electrons are changing their state there or before it, and a dash one that wasn't obtained.", "points": ["-1.01 | -3.39 | 2.650 | (3.623)", "-0.79 | -2.64 | 1.444 | (2.421)", "-0.55 | -1.85 | 0.639 | (1.619)", "-0.30 | -1.03 | 0.176 | (1.160)", "0.00 | 0.00 | 0.000 | (0.983)", "0.25 | 0.84 | 0.098 | 0.829", "0.50 | 1.68 | 0.369 | 0.409", "0.75 | 2.52 | 0.800 | 0.112", "1.00 | 3.36 | 1.405 | 0.000", "1.29 | 4.33 | 2.366 | 0.180", "1.51 | 5.09 | 3.400 | 0.635", "1.73 | 5.84 | 4.735 | 1.442", "1.95 | 6.54 | 6.412 | 2.652"]}, "host_crystal": {"primitive_cell_Å": ["-4.7596 0.0000 0.0000", "2.3798 -4.1219 0.0000", "-2.3798 1.3740 4.3321"], "supercell_matrix": [[-2, -3, -1], [0, 2, -1], [3, 0, -1]], "nearest_image_Å": 12.7, "means_over_directions_in_r²SCAN": {"optical_permittivity": 3.1, "static_permittivity": 10.1, "mean_longitudinal_optical_phonon_meV": 108}, "masses_of_one_band_and_valley_in_HSE06": {"electron": {"density_of_states": 0.38, "harmonic_mean": 0.38}, "hole": {"density_of_states": 2.1, "harmonic_mean": 0.9}}}, "notes_on_the_results": {"notes_with_values_in_HSE06_unless_they_name_another_method": ["This F_O–F_O(0) lies 0.18 eV above the lowest that was found at that charge, and so is metastable. The level between the two charges' lowest states is at 7.81 eV from the valence band's edge.", "In F_O–F_O(0), F has left its site.", "In F_O–F_O(-1), F has left its site.", "F_O–F_O(-1) is never the lowest charge (a negative U), by at least 0.08 eV: 0 and -2 are equal at 7.73 eV from the valence band's edge."]}, "run_times": ["HSE06 relaxation and search for lower electronic states in our DFT code, 4 runs (190 atoms): 18 to 25 s each on one H100.", "HSE06 in our DFT code: both charges' relaxations, the points of both curves, and the searches for lower electronic states (190 atoms): 140 s on one H100.", "HSE06 relaxation of the perfect supercell, and band edges in the primitive cell, in our DFT code (190 atoms): 22 s on one H200.", "HSE06 electron–phonon couplings with the band edges in our DFT code (190 atoms): 72 s on one H100.", "DD-r²SCAN in our DFT code: both charges' relaxations, the points of both curves, and the searches for lower electronic states (190 atoms): 215 s on one H100.", "DD-r²SCAN relaxation of the perfect supercell, and band edges in the primitive cell, in our DFT code (190 atoms): 15 s on one H100.", "HISS in our DFT code: both charges' relaxations, the points of both curves, and the searches for lower electronic states (190 atoms): 177 s on one H100.", "HISS relaxation of the perfect supercell, and band edges in the primitive cell, in our DFT code (190 atoms): 28 s on one H200.", "r²SCAN in our DFT code: both charges' relaxations, the points of both curves, and the searches for lower electronic states (190 atoms): 895 s on 32 vCPUs (AMD EPYC 9755).", "r²SCAN relaxation of the perfect supercell, and band edges in the primitive cell, in our DFT code (190 atoms): 20 s on 32 vCPUs (Intel Xeon)."]}